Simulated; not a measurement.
{"formula": "Rb3UI2Br6", "space_group": "C2/m", "property": "effective masses", "method": {"name": "r²SCAN+U without spin–orbit coupling or phonons, as the bare bands' conductivity masses, averaged over each edge's carriers at 300 K", "program": "The DFT code and BoltzTraP2 26.3.1"}, "notes": ["A carrier's mass is the harmonic mean over directions.", "The distance to the next band is the least at one k-point, among the states within 0.1 eV of the edge.", "A density-of-states mass is that of one band with both spins which would hold as many carriers.", "The moments are held in their order, which a real crystal may have lost at 300 K. Another order, even of nearly the same energy, can halve or double a heavy mass.", "Values are capped at 50 mₑ. A heavier mass is only rough, and the interpolation's noise can make it far too light.", "These masses can depend strongly on the U, and with the same U two codes differed by a quarter in one of our tests. Real carriers in such a crystal may hop as small polarons, which are left out.", "In reality an actinide's 5f bands are much changed by spin–orbit coupling and by correlation, which are left out, so the figures for any edge that is made of them are only a rough guide.", "Coordinates of k are in the reciprocal axes of the conventional cell.", "The remaining notes are on the crystal's structure and ground state.", "The ground state's moments on uranium are the spins alone, without the orbital moments that spin–orbit coupling brings. The real moments on uranium, and their order, may be quite different, or they may vanish.", "The ground state's two gaps alone don't show whether spin–orbit coupling has inverted the bands.", "In our tests on UO₂, CeO₂ and CeF₃, the gap in r²SCAN+U was about 1 to 3 eV too narrow (against the measured gaps in Chen and Kaltsoyannis, J. Phys. Chem. C 126, 11426, 2022; Lukens et al., Chemical Science, 2023; and Itoh et al., Journal of Luminescence, 2009).", "With spin–orbit coupling a gap in r²SCAN+U is usually too narrow, unless the bands are inverted, so it needn't be nearer the real one than the gap without.", "r²SCAN+U can choose the wrong magnetic order, or give one to a crystal that really has none."], "caution": "Some of these results are doubtful; see the notes after them.", "structure": {"cell": {"a": 17.914, "b": 9.636, "c": 6.172, "beta": 91.04}, "sites": [["Rb", "2a", 0, 0, 0], ["Rb", "4f", 0.25, 0.25, 0.5], ["U", "2d", 0, 0.5, 0.5], ["I", "4i", 0.1977, 0, 0.0772], ["Br", "4i", 0.3787, 0, 0.7503], ["Br", "8j", 0.0673, 0.2988, 0.7409]], "relaxed_in": "r²SCAN+U (U = 1 eV on uranium)", "starting_structure": "a calculated one from the Alexandria database"}, "values": {"electron_mass_mₑ": 30, "electron_masses_by_direction_mₑ": {"at 5° from [10−1]": 14, "at 24° from the normal to the ab plane": "over 50", "along b": "over 50"}, "electron_density_of_states_mass_mₑ": 8.9, "effective_density_of_conduction_states_at_300_K_per_cm3": 6.7e+20, "conduction_bottom_at": "zone-boundary point k = (0, 0, 0.5)", "distance_to_the_next_conduction_band_of_its_spin_eV": 0.03, "distance_to_the_conduction_bottom_of_the_other_spin_eV": 0.73, "hole_mass_mₑ": 7.0, "hole_masses_by_direction_mₑ": {"along b": 3.6, "at 3° from c": 8.6, "at 3° from the normal to the bc plane": 30}, "hole_density_of_states_mass_mₑ": 5.7, "effective_density_of_valence_states_at_300_K_per_cm3": 3.4e+20, "valence_top_at": "Γ", "distance_to_the_next_valence_band_of_its_spin_eV": 0.01, "distance_to_the_valence_top_of_the_other_spin_eV": 0.01}, "ground_state": {"method": "r²SCAN+U", "program": "dft", "energy_above_hull_meV_per_atom": 100, "magnetic_order": "ferromagnetic", "kind_of_order_is_decided_in_this_method": false}, "notes_on_the_results": {"notes": ["Electrons, whose edge lies at the zone-boundary point k = (0, 0, 0.5): 14.4 mₑ at 5° from [10−1], 61 at 24° from the normal to the ab plane and 69 along b, with a harmonic mean of 30.0. Their density-of-states mass, that of one band with both spins which would hold as many carriers as all their valleys do, is 8.94 mₑ. At the edge's own wavevector, the next band of its spin lies 0.05 eV higher. Among the states within 0.1 eV of the edge, that vertical distance falls to about 0.03 eV. The other spin's edge lies about 0.73 eV higher.", "The gap of these bands, 0.77 eV, is well under HSE06's, 1.50, so their edges may be other states than the real ones, or have other shapes.", "The remaining notes are on the crystal's structure and ground state.", "The magnetic order is undecided, since the lowest states are too close to rank with confidence."], "on_the_method": {"known_error": "We have no test on magnets or on bands as narrow as its electrons' and holes', whose masses depend strongly on the functional and the U, and whose real carriers often hop as small polarons."}}, "run_times": {"this_property": ["r²SCAN+U single point with band energies, 5 runs (12 atoms, 72 k-points, spin-polarised): from 56 s (bands at 37 k-points) to 4.2 min (bands at 260 k-points) on 16 vCPUs, summing to 10 min.", "BoltzTraP2, band interpolation and Boltzmann transport (12 atoms, 15 bands, 313 irreducible k-points): 7 s on 4 vCPUs (AMD EPYC).", "Together these used 2.7 vCPU-hours."]}}